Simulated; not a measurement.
{"formula": "SrAg2P2", "space_group": "I4/mmm", "property": "relaxed structure and formation energy", "method": {"name": "r²SCAN", "program": "dft", "known_error": "On compounds other than oxides and halides in our tests, it missed measured formation enthalpies by 0.06 eV per atom and volumes by 1.6% on average. Its competing phases and elements may have used any of our builds. Put on one zero, their energies agreed within 0.13 meV per atom in nine of ten, but about one magnetic run in fifty ended in another state."}, "notes": ["A learned potential took the relaxation's first steps, and DFT finished it. No distortion of lower symmetry was looked for, except any that an order of spins or orbitals brings, so the crystal may be unstable against one.", "The hull is built from a list of measured and predicted phases of these elements, in the same method. Most of those were relaxed by a learned potential and then loosely by DFT, which in a few left the potential's cell as it was.", "In our tests the cohesive energies of 22 transition metals missed by 0.4 eV per atom on average, and a compound carries its elements' errors in proportion.", "The states at the Fermi level are averaged over about 0.1 eV.", "The formation energy is relative to fcc Sr (ferromagnetic in r²SCAN, unlike the real metal; the moments lower that metal by about 8 meV per Sr atom), fcc Ag and black P (measured enthalpies usually start from red P or else from white P, which lies higher).", "Our list of phases has no other structure of this formula, so none was compared."], "values": {"formation_energy_eV_per_atom": -0.51, "energy_above_hull_meV_per_atom": 71, "cohesive_energy_eV_per_atom": 3.37, "band_gap_eV": 0.0, "states_at_fermi_level_per_eV_per_atom": 0.3, "unenhanced_sommerfeld_coefficient_mJ_per_K2_per_mol_of_atoms": 0.71, "density_g_per_cm3": 6.03, "volume_Å3_per_atom": 20.13, "magnetic_order": "none", "dimensions_of_bonding": 3, "is_polar": false, "nearest_neighbours_Å": {"P–P": 2.29, "Ag–P": 2.66, "Sr–P": 3.27}, "neighbours": {"Sr": "8 P at 3.27 Å and 8 Ag at 3.45 Å", "Ag": "4 P at 2.66 Å, 4 Ag at 3.06 Å and 4 Sr at 3.45 Å [AgP₄ tetrahedron]", "P": "1 P at 2.29 Å, 4 Ag at 2.66 Å and 4 Sr at 3.27 Å"}, "lowest_mixture_of_other_formulas": [{"formula": "SrP3", "space_group": "C2/m", "share_of_atoms": 0.4, "formation_energy_eV_per_atom": -0.784, "structure_is_from": "the Materials Project"}, {"formula": "SrAgP", "space_group": "P6_3/mmc", "share_of_atoms": 0.3, "formation_energy_eV_per_atom": -0.89, "structure_is_from": "the Materials Project"}, {"formula": "Ag", "share_of_atoms": 0.3}], "energy_above_that_mixture_meV_per_atom": 71}, "structure": {"cell": {"a": 4.326, "c": 10.758}, "sites": [["Sr", "2a", 0, 0, 0], ["Ag", "4d", 0, 0.5, 0.25], ["P", "4e", 0, 0, 0.3938]], "relaxed_in": "r²SCAN", "before_relaxation": {"source": "a calculated one from the Alexandria database", "space_group": "I4/mmm", "cell": {"a": 4.33, "c": 10.888}, "sites": [["Sr", "2a", 0, 0, 0], ["Ag", "4d", 0, 0.5, 0.25], ["P", "4e", 0, 0, 0.3941]]}}, "notes_on_the_results": {"notes": ["Through its 8 P, Sr shares faces with 4 Sr, edges with 4 Sr and 8 Ag, and corners with 16 Ag. Through its 4 P, Ag shares edges with 4 Sr and 4 Ag, and corners with 8 Sr and 4 Ag (Ag–P–Ag 109°).", "No lower state came from starting with parallel spins."]}, "run_times": {"relaxation_and_ground_state": ["The learned potential PET-MAD, first guess at the structure, which DFT may not use (5 atoms): 15 s on 4 vCPUs (AMD EPYC).", "r²SCAN single point, 5 runs (5 atoms): from 8 s (128 k-points, spin-polarised) to 15 s (400 k-points, spin-polarised, light settings) on 4 vCPUs, summing to 56 s.", "r²SCAN relaxation, 2 runs (5 atoms, 5 steps): 14 s (400 k-points) and 21 s (864 k-points) on 4 vCPUs.", "r²SCAN single point with band energies (5 atoms, 512 k-points, bands at 199 k-points): 28 s on 4 vCPUs (Intel Xeon).", "Together these used 8.9 vCPU-minutes."]}}